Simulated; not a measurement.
{"formula": "SrIn2Se4", "space_group": "Fddd", "property": "point defect", "of": {"defect": "Se vacancy", "site": ["Se", "32h", 0.0014, 0.0901, 0.4999]}, "method": {"name": "r²SCAN+rVV10 supercell at one k-point, searched from several starting structures in PBEsol, corrected for its size, and set against HSE06's band edges", "program": "VASP 6.6.1, with our DFT code for the band edges and the permittivity, and pydefect 0.10.1 for the correction", "known_error": "Seven anion vacancies' levels were 0.6 eV from measured ones on average; formation energies were 0.5 eV off for Schottky and Frenkel pairs, nearly all in halides, and a like calculation of neutral oxygen vacancies was 0.8 eV off."}, "notes": ["Charges from +2 to −2 were calculated, in a supercell of 56 atoms whose images lie 12.9 Å apart. There, at one mean-value k-point, away from Γ, VASP relaxed 16 defect structures with PBEsol, and then, with r²SCAN+rVV10, the best at each charge that the defect held. A relaxation stops, often at its first step in the second functional, once it is predicted to gain under 4 meV more in the first or 8 meV in the second, and that gain is counted. One that runs out of steps may have up to 50 meV left. The size correction (after Kumagai and Oba) uses a static permittivity of 8.7 to 11.7 by axis. Of three sites it is on the one that is lowest at a charge of +2, by 0.34 and 0.61 eV in PBEsol. Its other charges were started only there, and on another site its levels may differ. Of the four sites that Se has, only three were calculated.", "The remaining notes are on the crystal's structure and ground state.", "The gap in r²SCAN+rVV10 is typically 20 to 30% too narrow, by our tests."], "caution": "Some of these results are doubtful; see the notes after them.", "structure": {"origin_choice": 2, "cell": {"a": 13.551, "b": 21.907, "c": 21.977}, "sites": [["Sr", "8a", 0.125, 0.125, 0.125], ["Sr", "8b", 0.125, 0.125, 0.625], ["Sr", "16f", 0.125, 0.3722, 0.125], ["In", "32h", 0.0883, 0.0001, 0.9458], ["In", "32h", 0.1248, 0.2506, 0.4888], ["Se", "32h", 0.0014, 0.0901, 0.4999], ["Se", "32h", 0.0012, 0.3409, 0.2498], ["Se", "32h", 0.0094, 0.0014, 0.1577], ["Se", "32h", 0.0178, 0.2514, 0.5889]], "relaxed_in": "r²SCAN+rVV10", "starting_structure": "a calculated one from the Materials Project"}, "values": {"host_band_gap_eV": 2.55, "stable_charges": [2, 0, -1], "further_charges_may_be_stable": true, "transition_levels": [{"charges": "+2/0", "above_valence_band_eV": 1.11, "below_conduction_band_eV": 1.44}, {"charges": "0/-1", "above_valence_band_eV": 2.35, "below_conduction_band_eV": 0.2}], "formation_energy_with_fermi_level_at_valence_band_top_eV": {"+2": -0.76, "+1": 0.63, "0": 1.46, "-1": 3.81, "-2": 6.41}, "formation_energy_with_fermi_level_in_mid_gap_eV": 1.46, "growth_for_these_energies": {"favours_the_defect": "most", "chemical_potentials_from_elements_at_0_K_eV": {"Se": -1.05}, "in_equilibrium_with": ["solid SrSe from the Materials Project", "solid InSe from the Materials Project"]}, "opposite_growth": {"chemical_potentials_from_elements_at_0_K_eV": {"Se": 0.0}, "in_equilibrium_with": ["elemental Se"], "adds_to_formation_energy_eV": 1.05}, "unpaired_electrons": {"+2": 0, "0": 0, "-1": 1}, "capture_of_a_carrier": {"charge_before": 1, "captures": "hole", "zero_phonon_line_eV": 1.4, "relaxation_energy_eV": 1.23, "mean_phonon_energy_meV": 9, "huang_rhys_factor": 131.6, "classical_barrier_to_nonradiative_capture_eV": 0.01, "emission_peak_if_radiative_eV": null, "emission_width_at_300_K_eV": null}}, "ground_state": {"method": "r²SCAN+rVV10", "program": "our DFT code", "energy_above_hull_meV_per_atom": 0, "magnetic_order": "none"}, "notes_on_the_results": {"notes": ["Aligned by the mean electrostatic potential, HSE06's valence-band top lies 0.26 eV below r²SCAN+rVV10's, and its conduction-band bottom 0.16 eV above r²SCAN+rVV10's, whose gap is 2.13 eV with the supercell's settings. Unless it is said below, a deep level stays put while those edges move, so its depth changes by that edge's shift.", "The level (+2/0) takes more than one electron at once (negative U), and there the charge +1 lies 0.29 eV higher.", "At a charge of +2, one In atom nearby moves 1.0 Å away from the site, and then has 4 Se at 2.48 to 2.87 Å, while one other In atom moves 1.0 Å away from the site. At a charge of 0, its 2 nearest In (at first 2.61 Å away) move about 0.25 Å inwards. At a charge of −1, with one unpaired electron and 49% of the atoms' spin on two In, its 2 nearest In (at first 2.61 Å away) move about 0.4 Å inwards.", "At a charge of +1 the defect can capture a hole from the valence-band top, which frees 1.40 eV. The atoms then move, by 14.4 amu^½ Å in mass-weighted distance, and give 1.23 eV to phonons, so the emission peaks at 0.17 eV. Of that relaxation, 0.07 eV is the correction for the cell's size, mostly for the ions' polarisation beyond it. The motion and its forces are only those within the cell. By the forces that set off that motion, the phonons' mean energy is 9 meV, and so the Huang–Rhys factor is 132. That makes the band 0.25 eV wide at half its height in the cold, and 0.60 eV at 300 K. The two states' parabolas cross 0.01 eV up, which is the classical barrier to capture without light. Any error in HSE06's gap passes into these energies. This capture is at the level (+2/+1), 1.40 eV above the valence-band top and 1.16 eV below the conduction-band bottom. That isn't among the levels above, since the state at a charge of +1 misses being stable by 0.29 eV where it comes nearest. In that state, with one unpaired electron and 70% of the atoms' spin on one Se and two In, its 2 nearest In (at first 2.61 Å away) move about 0.05 Å outwards. Stiff modes rule the phonons' mean energy, so the Huang–Rhys factor is a lower bound. By these energies so much of what the capture frees goes to phonons that it would hardly give light, so its peak and width are only for information. In our tests in GaN, this method's emission peaks were 0.15 to 0.9 eV too low.", "A separate search, for the crystal's doping limits, found this defect lower, with a formation energy at the valence-band top of 3.49 eV at a charge of −1 and 5.99 eV at −2, though perhaps on another site. So a stable charge or a level may be missing or wrong here.", "With the Fermi level less than 0.38 eV above the valence-band top its energy is below zero, so it would form until it had pushed the Fermi level back.", "Only the nearest neighbours are listed, so longer bonds may be left out. HSE06 often makes so wide a gap too narrow, by a few tenths of an eV or, in the widest, by over 2 eV, so levels may lie further from one edge or both than is given, and one just inside the true gap may be missed. The edges' error also passes into the formation energies of charged states, and of those with a shallow or localised carrier."]}, "run_times": {"this_property": ["Our DFT code, r²SCAN single point, 2 runs (56 atoms): 53 s (2×2×2 k-mesh) and 74 s (3×3×3 k-mesh) on 4 vCPUs (Intel Xeon 6975P-C).", "Our DFT code, r²SCAN single point with band energies, 3 runs (56 atoms): from 82 s (3×3×3 k-mesh, bands at 4 k-points) to 6.0 min (2×2×2 k-mesh, bands at 12 k-points) on 4 vCPUs, summing to 11 min.", "Our DFT code, HSE06 single point with band energies (56 atoms, 4 k-points, bands at 2 k-points): 10 min on 32 vCPUs (AMD EPYC).", "Our DFT code, r²SCAN DFPT Γ-point phonons, permittivity and Born charges with their ground state (56 atoms, 16 k-points, further k-points of its own for the field's response): 14 min on 16 vCPUs (AMD EPYC).", "pydefect, finite-size charge corrections, 18 runs: 1 to 2 s each on 4 vCPUs, summing to 35 s.", "Its runs, timed or not, include those on the perfect crystal, and any on an element, but not those behind its hull of competing phases."]}}